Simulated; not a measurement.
{"formula": "NaCl", "space_group": "Fm-3m", "property": "the optical frequencies, with the atoms that move in each", "method": {"name": "lattice dynamics at Γ, starting from the crystal as relaxed in AM05", "program": "VASP 6.6.1", "run_in": "AM05", "as_run": ["VASP calculated the vibrations at Γ from displacements in AM05, for the relaxed crystal."], "in_general": "The harmonic frequencies at the zone centre of the primitive cell are calculated in the ground state's own method and magnetic order, for a metal or an insulator. They leave out the longitudinal shift, anharmonicity and the rest of the zone, so they can't show that a crystal is stable. Against 15 or more crystals' measurements, r²SCAN's and HSE06's highest frequency was typically 2 or 3% off, more if soft. Our DFT code gives the force constants, or VASP the forces on displaced atoms, from which our own scripts take them. The scripts impose the crystal's symmetry and the acoustic sum rule, and find the modes."}, "notes": ["VASP calculated the vibrations at Γ from displacements in AM05, for the relaxed crystal."], "values": {"lowest_optical_vibration_at_Γ_in_cm⁻¹": 151, "highest_vibration_at_Γ_without_the_longitudinal_shift_in_cm⁻¹": 151}, "structure": {"cell": {"a": 5.68}, "sites": [["Na", "4a", 0, 0, 0], ["Cl", "4b", 0.5, 0.5, 0.5]], "relaxed_in": "AM05", "starting_structure": "a measured one from the Crystallography Open Database"}, "notes_on_the_results": {"notes": ["Optical vibrations at Γ in cm⁻¹: 151 (×3). Its kinetic energy is 61% Na and 39% Cl. In a polar crystal these are the transverse frequencies.", "Each element's frequency in cm⁻¹, if one of its atoms moved in every primitive cell, all in step, with the other atoms held, as a root mean square over sites and directions: Na 118 and Cl 95. The root mean square of all the frequencies at Γ, with the three acoustic ones as zero, is 107 cm⁻¹."]}, "run_times": {"this_calculation": ["VASP, AM05 forces in one displaced cell for Γ phonons, 2 runs (2 atoms, 6×6×6 k-mesh): 7 to 13 s each on 16 vCPUs."]}}